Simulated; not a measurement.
{"formula": "La4YS4", "space_group": "I4/m", "property": "relaxed structure and formation energy", "method": {"name": "r²SCAN+rVV10", "program": "dft"}, "notes": ["A learned potential took the relaxation's first steps, and DFT finished it. No distortion of lower symmetry was looked for, except any that an order of spins or orbitals brings, so the crystal may be unstable against one.", "The hull is built from a list of measured and predicted phases of these elements, in the same method. Most of those were relaxed by a learned potential and then loosely by DFT, which in a few left the potential's cell as it was.", "In our tests the cohesive energies of 22 transition metals missed by 0.4 eV per atom on average, and a compound carries its elements' errors in proportion.", "The states at the Fermi level are averaged over about 0.1 eV.", "Our list of phases has no other structure of this formula, so none was compared."], "values": {"formation_energy_eV_per_atom": -2.111, "energy_above_hull_meV_per_atom": 81, "cohesive_energy_eV_per_atom": 5.84, "band_gap_eV": 0.0, "states_at_fermi_level_per_eV_per_atom": 0.69, "unenhanced_sommerfeld_coefficient_mJ_per_K2_per_mol_of_atoms": 1.62, "density_g_per_cm3": 5.35, "volume_Å3_per_atom": 26.64, "magnetic_order": "none", "dimensions_of_bonding": 3, "is_polar": false, "nearest_neighbours_Å": {"Y–S": 2.77, "La–S": 2.87}, "neighbours": {"La": "5 S (1 at 2.87, 1 at 2.89 and 3 at 2.93 Å) and 9 La at 4.02 to 4.12 Å", "Y": "4 S at 2.77 Å [YS₄ square]", "S": "1 Y at 2.77 Å and 5 La (1 at 2.87, 1 at 2.89 and 3 at 2.93 Å)"}, "lowest_mixture_of_other_formulas": [{"formula": "LaS", "space_group": "Fm-3m", "share_of_atoms": 0.889, "formation_energy_eV_per_atom": -2.466, "structure_is_from": "the Materials Project"}, {"formula": "Y", "share_of_atoms": 0.111}], "energy_above_that_mixture_meV_per_atom": 81}, "structure": {"cell": {"a": 9.048, "c": 5.859}, "sites": [["La", "8h", 0.2014, 0.4025, 0], ["Y", "2a", 0, 0, 0], ["S", "8h", 0.0958, 0.7087, 0]], "relaxed_in": "r²SCAN+rVV10", "before_relaxation": {"source": "a calculated one from the Alexandria database", "space_group": "I4/m", "cell": {"a": 9.087, "c": 5.859}, "sites": [["La", "8h", 0.1997, 0.4016, 0], ["Y", "2a", 0, 0, 0], ["S", "8h", 0.0967, 0.7082, 0]]}}, "notes_on_the_results": {"notes": ["Through its 5 S, La shares edges with 7 La and 1 Y, and corners with 6 La (La–S–La 87 to 177°) and 3 Y. Through its 4 S, Y shares edges with 4 La, and corners with 12 La.", "The formation energy is relative to double hcp La, hcp Y (ferromagnetic in r²SCAN+rVV10, unlike the real metal; the moments lower that metal by about 40 meV per Y atom) and orthorhombic S₈.", "No lower state came from starting with parallel spins."], "on_the_method": {"known_error": "On compounds with a large volume per atom in our tests, it missed measured formation enthalpies by 0.06 eV per atom and volumes by 1.7% on average. Its competing phases and elements may have used any of our builds. Put on one zero, their energies agreed within 0.13 meV per atom in nine of ten, but about one magnetic run in fifty ended in another state."}}, "run_times": {"relaxation_and_ground_state": ["The learned potential PET-MAD, first guess at the structure, which DFT may not use (9 atoms): 15 s on 4 vCPUs (AMD EPYC).", "r²SCAN+rVV10 single point, 2 runs (9 atoms): 10 s (160 k-points, light settings) and 18 s (45 k-points, spin-polarised) on 4 vCPUs (AMD EPYC).", "r²SCAN+rVV10 single point, 3 runs (9 atoms): from 7 s (360 k-points) to 9 s (160 k-points, spin-polarised, light settings) on 16 vCPUs (AMD EPYC), summing to 24 s.", "r²SCAN+rVV10 relaxation (9 atoms, 160 k-points, 5 steps): 11 s on 16 vCPUs (AMD EPYC).", "r²SCAN+rVV10 single point with band energies (9 atoms, 180 k-points, bands at 125 k-points): 7 s on 16 vCPUs (AMD EPYC).", "Together these used 14 vCPU-minutes."]}}